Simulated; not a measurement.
{"formula": "Ba2Pt4ZnGe3", "space_group": "P-4m2", "property": "relaxed structure and formation energy", "method": {"name": "r²SCAN", "program": "our DFT code", "known_error": "On alloys and other crystals with few anions or none in our tests, it missed measured formation enthalpies by 0.05 eV per atom and volumes by 1.5% on average. Its competing phases and elements may have used any of our builds. Put on one zero, their energies agreed within 0.13 meV per atom in nine of ten, but about one magnetic run in fifty ended in another state."}, "notes": ["A learned potential took the relaxation's first steps, and DFT finished it. No distortion of lower symmetry was looked for, except any that an order of spins or orbitals brings, so the crystal may be unstable against one.", "The values with spin–orbit coupling rest on a further run, with no atom moved. All the others leave it out. In our tests on six compounds, our DFT code and VASP differed by 0.01 eV per atom on average in the coupling's effect on the formation energy.", "The hull is built from a list of measured and predicted phases of these elements, in the same method. Most of those were relaxed by a learned potential and then loosely by DFT, which in a few left the potential's cell as it was.", "In our tests the cohesive energies of 22 transition metals missed by 0.4 eV per atom on average, and a compound carries its elements' errors in proportion.", "The states at the Fermi level are averaged over about 0.1 eV.", "A label such as Pt1 counts that element's sites, in the structure's order.", "The formation energy is relative to bcc Ba, fcc Pt, hcp Zn and diamond Ge.", "Our list of phases has no other structure of this formula, so none was compared."], "structure": {"cell": {"a": 4.51, "c": 10.225}, "sites": [["Ba", "2g", 0, 0.5, 0.2534], ["Pt", "1a", 0, 0, 0], ["Pt", "1b", 0.5, 0.5, 0], ["Pt", "2g", 0, 0.5, 0.6238], ["Zn", "1c", 0.5, 0.5, 0.5], ["Ge", "1d", 0, 0, 0.5], ["Ge", "2g", 0, 0.5, 0.8794]], "relaxed_in": "r²SCAN", "before_relaxation": {"source": "a calculated one from the Alexandria database", "space_group": "P-4m2", "cell": {"a": 4.544, "c": 10.37}, "sites": [["Ba", "2g", 0, 0.5, 0.2535], ["Pt", "1a", 0, 0, 0], ["Pt", "1b", 0.5, 0.5, 0], ["Pt", "2g", 0, 0.5, 0.625], ["Zn", "1c", 0.5, 0.5, 0.5], ["Ge", "1d", 0, 0, 0.5], ["Ge", "2g", 0, 0.5, 0.8803]]}}, "values": {"formation_energy_eV_per_atom": -0.792, "energy_above_hull_meV_per_atom": 66, "cohesive_energy_eV_per_atom": 4.78, "band_gap_eV": 0.0, "states_at_fermi_level_per_eV_per_atom": 0.56, "unenhanced_sommerfeld_coefficient_mJ_per_K2_per_mol_of_atoms": 1.31, "density_g_per_cm3": 10.68, "volume_Å3_per_atom": 20.8, "magnetic_order": "none", "formation_energy_with_spin_orbit_eV_per_atom": -0.766, "band_gap_with_spin_orbit_eV": 0.0, "states_at_fermi_level_with_spin_orbit_per_eV_per_atom": 0.52, "dimensions_of_bonding": 3, "is_polar": false, "nearest_neighbours_Å": {"Pt–Ge": 2.57, "Pt–Zn": 2.59, "Ba–Zn": 3.38}, "neighbours": {"Ba": "2 Zn at 3.38 Å, 6 Ge (2 at 3.38 and 4 at 3.47 Å) and 8 Pt at 3.43 Å [1 more Ge at 3.82 Å]", "Pt1 and Pt2": "4 Ge at 2.57 Å, 4 Pt at 3.19 Å and 4 Ba at 3.43 Å", "Pt3": "2 Zn at 2.59 Å, 3 Ge (2 at 2.59 and 1 at 2.61 Å) and 4 Ba at 3.43 Å", "Zn": "4 Pt at 2.59 Å, 4 Ge at 3.19 Å and 4 Ba at 3.38 Å", "Ge1": "4 Pt at 2.59 Å, 4 Zn at 3.19 Å and 4 Ba at 3.38 Å", "Ge2": "5 Pt (4 at 2.57 and 1 at 2.61 Å) and 4 Ba at 3.47 Å [1 more Ba at 3.82 Å]"}, "lowest_mixture_of_other_formulas": [{"formula": "BaPt2Ge2", "space_group": "C2/c", "share_of_atoms": 0.5, "formation_energy_eV_per_atom": -0.85, "structure_is_from": "OQMD"}, {"formula": "BaPtGe", "space_group": "P2_13", "share_of_atoms": 0.3, "formation_energy_eV_per_atom": -1.021, "structure_is_from": "the Materials Project"}, {"formula": "PtZn", "space_group": "P4/mmm", "share_of_atoms": 0.2, "formation_energy_eV_per_atom": -0.632, "structure_is_from": "the Materials Project"}], "energy_above_that_mixture_meV_per_atom": 66}, "notes_on_the_results": {"notes": ["No lower state came from starting with parallel or opposed spins."]}, "run_times": {"relaxation_and_ground_state": ["The learned potential PET-MAD, first guess at the structure, which DFT may not use (10 atoms): 14 s on 4 vCPUs (AMD EPYC).", "Our DFT code, r²SCAN single point, 12 runs (10 atoms): from 17 s (196 k-points, light settings) to 47 s (192 k-points, spin-polarised, light settings) on 4 vCPUs (AMD EPYC), summing to 5.8 min.", "Our DFT code, r²SCAN single point, 2 runs (20 atoms, spin-polarised, light settings): 15 s (98 k-points) and 34 s (128 k-points) on 16 vCPUs (AMD EPYC).", "Our DFT code, r²SCAN relaxation (10 atoms, 196 k-points, 6 steps): 13 s on 16 vCPUs (AMD EPYC).", "Our DFT code, r²SCAN single point with band energies (10 atoms, 216 k-points, bands at 121 k-points): 18 s on 16 vCPUs (AMD EPYC).", "Our DFT code, r²SCAN single point with density of states (10 atoms, 147 k-points, 1,176-point k-mesh for the density of states): 18 s on 16 vCPUs (AMD EPYC).", "Our DFT code, r²SCAN+SOC single point with density of states (10 atoms, 147 k-points, 1,176-point k-mesh for the density of states): 49 s on 16 vCPUs (AMD EPYC).", "Together these used 63 vCPU-minutes."]}}